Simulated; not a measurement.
{"formula": "Ca2MnGaSe5", "space_group": "Cmc2_1", "property": "magnetic ground state among collinear orders", "method": {"name": "r²SCAN", "program": "dft", "known_error": "On metals of V to Ni other than oxides and halides in our tests, it told rightly whether a magnet has a net moment or is an antiferromagnet in 82 of 96, made strong magnets' net moments 14% too large on average, and gave moments to 13 of 22 that have no magnetic order. Its competing phases and elements may have used any of our builds. Put on one zero, their energies agreed within 0.13 meV per atom in nine of ten, but about one magnetic run in fifty ended in another state."}, "notes": ["The moments are spins alone, and a site's is that within a sphere whose radius is about 0.4 of its atom's shortest bond.", "A label such as Se2 counts that element's sites, in the structure's order.", "The polarisation is averaged over about 0.1 eV.", "Without a U, r²SCAN can turn an insulating sulfide or selenide with moments into a metal, as r²SCAN did GaV₄S₈ in our tests, though most such metals had no gap in HSE06 either.", "r²SCAN can give a metal moments that are too large, or that the real one lacks, and can choose the wrong order."], "caution": "Some of these results are doubtful; see the notes after them.", "structure": {"cell": {"a": 3.887, "b": 17.737, "c": 12.546}, "sites": [["Ca", "4a", 0, 0.0999, 0], ["Ca", "4a", 0, 0.1255, 0.34], ["Mn", "4a", 0, 0.2257, 0.6067], ["Ga", "4a", 0, 0.4284, 0.2099], ["Se", "4a", 0, 0.0574, 0.5956], ["Se", "4a", 0, 0.2693, 0.9682], ["Se", "4a", 0, 0.2935, 0.2405], ["Se", "4a", 0, 0.3671, 0.6604], ["Se", "4a", 0, 0.4921, 0.3746]], "relaxed_in": "r²SCAN", "starting_structure": "a calculated one from the Alexandria database"}, "values": {"magnetic_order": "ferromagnetic", "kind_of_order_is_decided_in_this_method": false, "net_moment_μB_per_formula_unit": 4.0, "magnetisation_T": 0.22, "site_moments_μB": {"Mn": 4.0, "Se2": -0.11, "Se3": -0.12}, "spin_polarisation_at_fermi_level_percent": 100, "whole_band_gap_of_the_insulating_spin_eV": 1.7, "list_of_orders": [{"order": "parallel spins", "energy_meV_per_magnetic_atom": 0}, {"order": "spins opposed in none of the Mn–Mn pairs at 3.89 Å, none at 6.62 Å and half at 9.08 Å", "energy_meV_per_magnetic_atom": 9.3}, {"order": "spins opposed in none of the Mn–Mn pairs at 3.89 Å, none at 6.62 Å and all at 9.08 Å", "energy_meV_per_magnetic_atom": 18.6}, {"order": "spins opposed in all of the Mn–Mn pairs at 3.89 Å, half at 6.62 Å and half at 9.08 Å", "energy_meV_per_magnetic_atom": 24}]}, "ground_state": {"method": "r²SCAN", "program": "dft", "energy_above_hull_meV_per_atom": 75}, "notes_on_the_results": {"notes": ["By their coarse meshes of k-points, the list's energies can be several meV off.", "The magnetic order is undecided, since the lowest states are too close to rank with confidence. One of them has opposed spins and no net moment, and the values are for another.", "This is the lowest state found from eight collinear starts. The list's distances and energies, per Mn, are from rougher runs with fewer k-points, on the structure relaxed from parallel spins. With the two compared states relaxed and with the full k-points, the best other state (spins opposed in none of the pairs at 3.89 Å, none at 6.62 Å and all at 9.08 Å) lies 0.3 meV per Mn higher. The list leaves out further states, from +24 up.", "The best other state, which lay at +18.6 meV per Mn in the rougher runs, has relaxed into a structure that differs from the ground state's by a strain of up to 2.5% and shifts of up to 0.14 Å. A start with parallel spins that is relaxed from there reaches no clearly lower form.", "It is a half-metal, with its gap in the minority spin."]}}